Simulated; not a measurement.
{"series": "on α-cristobalite SiO₂(101) with 4.9 single silanols per nm²: first AlL₃ binds at O–H and loses L as HL; then H₂O replaces the grafted group's L with OH, releasing HL; and in this step H₂O replaces the grafted group's L with OH, releasing HL", "what_changes": "the ligand L", "about": "These values are gathered from the members' own records, and the series may have further members that aren't given here. A pair of members is compared in the methods that have both. The methods disagree on it if two put it in opposite orders, each by more than any stated margin, and it's otherwise too close to tell if one is within that margin. Signs are counted likewise. A percentage is null where the mean size is within the margin. Agreement between methods doesn't show that they're right.", "quantities": [{"quantity": "the barrier from the lowest earlier minimum on the surface to the saddle, in eV", "methods_and_checks": [{"for": ["Cl"], "about": "Plane-wave PAW DFT on slabs in VASP 6.6.1, with no zero-point terms. A learned potential proposed the structures, r²SCAN+rVV10 converged them, and any other method is a single point on those. This sort of step missed our check against measurements. Against 4 measured apparent activation energies, of silanes with silica's OH and of water with Al–CH₃, with zero-point terms added, r²SCAN+rVV10 was off by 0.27 eV on average (31% of their mean size), and too low in 2. On the same structures the error was 0.26 eV (30%) in HSE06-D3(BJ), 0.28 eV (33%) in rev-vdW-DF2, 0.48 eV (56%) in RPBE. Of 5 differences over 0.3 eV between those cases, r²SCAN+rVV10 had the right sign in 3, and was off by 0.45 eV (55%) on average. One reference was measured in supercritical CO₂, and one is our slope through two measured rates. No barrier of a metal precursor, or on a nitride, was checked. As a rough test of energies, one molecule's ligand exchanges in r²SCAN+rVV10 released this share of a whole cycle's measured heat, which includes the film's condensation: 72% for Al₂O₃. These checks, and any counts of repeated searches, are from calculations in our DFT code, another code. On our DFT code's structures for 81 cases, VASP's barriers and energies differed from that code's by a mean 0.016 eV in r²SCAN+rVV10 (1.4% of their mean size), by 0.009 eV or less in HSE06-D3(BJ) and RPBE (under 1%), and by 0.031 eV in rev-vdW-DF2 (3%). In the 38 quickest of 64 cases that were repeated whole, r²SCAN+rVV10's values differed by a median 0.013 eV (1%). But three of those searches ended with another path or site, and had values up to fourfold, or 1.5 eV, apart. RPBE has no dispersion term, so can put a state that dispersion binds, as it does a large adsorbed molecule, far too high. The methods' agreement is therefore also counted without it."}, {"for": ["Et", "Me"], "about": "Plane-wave PAW DFT on slabs in VASP 6.6.1, with no zero-point terms. A learned potential proposed the structures, r²SCAN+rVV10 converged them, and any other method is a single point on those. This sort of step missed our check against measurements. Against 4 measured apparent activation energies, of silanes with silica's OH and of water with Al–CH₃, with zero-point terms added, r²SCAN+rVV10 was off by 0.27 eV on average (31% of their mean size), and too low in 2. On the same structures the error was 0.26 eV (30%) in HSE06-D3(BJ), 0.28 eV (33%) in rev-vdW-DF2, 0.48 eV (56%) in RPBE. Of 5 differences over 0.3 eV between those cases, r²SCAN+rVV10 had the right sign in 3, and was off by 0.45 eV (55%) on average. One reference was measured in supercritical CO₂, and one is our slope through two measured rates. No barrier of a metal precursor, or on a nitride, was checked. As a rough test of energies, one molecule's ligand exchanges in r²SCAN+rVV10 released this share of a whole cycle's measured heat, which includes the film's condensation: 72% for Al₂O₃. These checks, and any counts of repeated searches, are from calculations in our DFT code, another code. On our DFT code's structures for 81 cases, VASP's barriers and energies differed from that code's by a mean 0.016 eV in r²SCAN+rVV10 (1.4% of their mean size), by 0.009 eV or less in HSE06-D3(BJ) and RPBE (under 1%), and by 0.031 eV in rev-vdW-DF2 (3%). In the 38 quickest of 64 cases that were repeated whole, r²SCAN+rVV10's values differed by a median 0.013 eV (1%). But three of those searches ended with another path or site, and had values up to fourfold, or 1.5 eV, apart. RPBE has no dispersion term, so can put a state that dispersion binds, as it does a large adsorbed molecule, far too high. The methods' agreement is therefore also counted without it. A value “on a cluster” is a hybrid's on the slab, corrected to the named method on a cluster that is cut from it, and so isn't independent of that hybrid's."}], "members": [{"member": "Cl", "note": "Its own record lists a doubt.", "r²SCAN+rVV10": 0.95, "HSE06-D3(BJ)": 0.97, "rev-vdW-DF2": 0.92, "RPBE": 0.88}, {"member": "Et", "r²SCAN+rVV10": 1.3, "CCSD(T) on a cluster": 1.56, "HSE06-D3(BJ)": 1.42, "rev-vdW-DF2": 1.3, "RPBE": 1.46, "ωB97M-V on a cluster": 1.53}, {"member": "Me", "r²SCAN+rVV10": 1.32, "CCSD(T) on a cluster": 1.54, "HSE06-D3(BJ)": 1.4, "rev-vdW-DF2": 1.29, "RPBE": 1.35, "ωB97M-V on a cluster": 1.52}], "agreement": {"margin": 0.03, "all methods but RPBE and CCSD(T) on a cluster and ωB97M-V on a cluster": {"on_each_member's_sign": {"agree": 3, "disagree": 0}, "on_each_pair's_order": {"agree": 2, "disagree": 0, "too_close_to_tell": 1}}, "all methods": {"on_each_member's_sign": {"agree": 3, "disagree": 0}, "on_each_pair's_order": {"agree": 2, "disagree": 0, "too_close_to_tell": 1}}, "HSE06-D3(BJ) against r²SCAN+rVV10": {"on_each_member's_sign": {"agree": 3, "disagree": 0}, "on_each_pair's_order": {"agree": 2, "disagree": 0, "too_close_to_tell": 1}, "mean_difference": 0.0733, "mean_absolute_difference_as_percent_of_the_mean_size": 6.2, "mean_absolute_difference_in_changes_between_members_as_percent_of_their_mean_size": 27.0}, "rev-vdW-DF2 against r²SCAN+rVV10": {"on_each_member's_sign": {"agree": 3, "disagree": 0}, "on_each_pair's_order": {"agree": 2, "disagree": 0, "too_close_to_tell": 1}, "mean_difference": -0.02, "mean_absolute_difference_as_percent_of_the_mean_size": 1.7, "mean_absolute_difference_in_changes_between_members_as_percent_of_their_mean_size": 8.1}, "RPBE against r²SCAN+rVV10": {"on_each_member's_sign": {"agree": 3, "disagree": 0}, "on_each_pair's_order": {"agree": 2, "disagree": 0, "too_close_to_tell": 1}, "mean_difference": 0.04, "mean_absolute_difference_as_percent_of_the_mean_size": 7.3, "mean_absolute_difference_in_changes_between_members_as_percent_of_their_mean_size": 62.2}, "CCSD(T) on a cluster against r²SCAN+rVV10": {"on_each_member's_sign": {"agree": 2, "disagree": 0}, "on_each_pair's_order": {"agree": 0, "disagree": 0, "too_close_to_tell": 1}, "mean_difference": 0.24, "mean_absolute_difference_as_percent_of_the_mean_size": 18.3, "mean_absolute_difference_in_changes_between_members_as_percent_of_their_mean_size": null}, "ωB97M-V on a cluster against r²SCAN+rVV10": {"on_each_member's_sign": {"agree": 2, "disagree": 0}, "on_each_pair's_order": {"agree": 0, "disagree": 0, "too_close_to_tell": 1}, "mean_difference": 0.215, "mean_absolute_difference_as_percent_of_the_mean_size": 16.4, "mean_absolute_difference_in_changes_between_members_as_percent_of_their_mean_size": null}}}, {"quantity": "the largest rise on the whole way from the reactants to the products, any desorption included, in eV", "methods_and_checks": [{"for": ["Cl"], "about": "Plane-wave PAW DFT on slabs in VASP 6.6.1, with no zero-point terms. A learned potential proposed the structures, r²SCAN+rVV10 converged them, and any other method is a single point on those. This sort of step missed our check against measurements. Against 4 measured apparent activation energies, of silanes with silica's OH and of water with Al–CH₃, with zero-point terms added, r²SCAN+rVV10 was off by 0.27 eV on average (31% of their mean size), and too low in 2. On the same structures the error was 0.26 eV (30%) in HSE06-D3(BJ), 0.28 eV (33%) in rev-vdW-DF2, 0.48 eV (56%) in RPBE. Of 5 differences over 0.3 eV between those cases, r²SCAN+rVV10 had the right sign in 3, and was off by 0.45 eV (55%) on average. One reference was measured in supercritical CO₂, and one is our slope through two measured rates. No barrier of a metal precursor, or on a nitride, was checked. As a rough test of energies, one molecule's ligand exchanges in r²SCAN+rVV10 released this share of a whole cycle's measured heat, which includes the film's condensation: 72% for Al₂O₃. These checks, and any counts of repeated searches, are from calculations in our DFT code, another code. On our DFT code's structures for 81 cases, VASP's barriers and energies differed from that code's by a mean 0.016 eV in r²SCAN+rVV10 (1.4% of their mean size), by 0.009 eV or less in HSE06-D3(BJ) and RPBE (under 1%), and by 0.031 eV in rev-vdW-DF2 (3%). In the 38 quickest of 64 cases that were repeated whole, r²SCAN+rVV10's values differed by a median 0.013 eV (1%). But three of those searches ended with another path or site, and had values up to fourfold, or 1.5 eV, apart. RPBE has no dispersion term, so can put a state that dispersion binds, as it does a large adsorbed molecule, far too high. The methods' agreement is therefore also counted without it."}, {"for": ["Et", "Me"], "about": "Plane-wave PAW DFT on slabs in VASP 6.6.1, with no zero-point terms. A learned potential proposed the structures, r²SCAN+rVV10 converged them, and any other method is a single point on those. This sort of step missed our check against measurements. Against 4 measured apparent activation energies, of silanes with silica's OH and of water with Al–CH₃, with zero-point terms added, r²SCAN+rVV10 was off by 0.27 eV on average (31% of their mean size), and too low in 2. On the same structures the error was 0.26 eV (30%) in HSE06-D3(BJ), 0.28 eV (33%) in rev-vdW-DF2, 0.48 eV (56%) in RPBE. Of 5 differences over 0.3 eV between those cases, r²SCAN+rVV10 had the right sign in 3, and was off by 0.45 eV (55%) on average. One reference was measured in supercritical CO₂, and one is our slope through two measured rates. No barrier of a metal precursor, or on a nitride, was checked. As a rough test of energies, one molecule's ligand exchanges in r²SCAN+rVV10 released this share of a whole cycle's measured heat, which includes the film's condensation: 72% for Al₂O₃. These checks, and any counts of repeated searches, are from calculations in our DFT code, another code. On our DFT code's structures for 81 cases, VASP's barriers and energies differed from that code's by a mean 0.016 eV in r²SCAN+rVV10 (1.4% of their mean size), by 0.009 eV or less in HSE06-D3(BJ) and RPBE (under 1%), and by 0.031 eV in rev-vdW-DF2 (3%). In the 38 quickest of 64 cases that were repeated whole, r²SCAN+rVV10's values differed by a median 0.013 eV (1%). But three of those searches ended with another path or site, and had values up to fourfold, or 1.5 eV, apart. RPBE has no dispersion term, so can put a state that dispersion binds, as it does a large adsorbed molecule, far too high. The methods' agreement is therefore also counted without it. A value “on a cluster” is a hybrid's on the slab, corrected to the named method on a cluster that is cut from it, and so isn't independent of that hybrid's."}], "members": [{"member": "Cl", "note": "Its own record lists a doubt.", "r²SCAN+rVV10": 1.33, "HSE06-D3(BJ)": 1.35, "rev-vdW-DF2": 1.24, "RPBE": 0.88}, {"member": "Et", "r²SCAN+rVV10": 1.3, "CCSD(T) on a cluster": 1.56, "HSE06-D3(BJ)": 1.42, "rev-vdW-DF2": 1.3, "RPBE": 1.46, "ωB97M-V on a cluster": 1.53}, {"member": "Me", "r²SCAN+rVV10": 1.32, "CCSD(T) on a cluster": 1.54, "HSE06-D3(BJ)": 1.4, "rev-vdW-DF2": 1.29, "RPBE": 1.35, "ωB97M-V on a cluster": 1.52}], "agreement": {"margin": 0.03, "all methods but RPBE and CCSD(T) on a cluster and ωB97M-V on a cluster": {"on_each_member's_sign": {"agree": 3, "disagree": 0}, "on_each_pair's_order": {"agree": 0, "disagree": 0, "too_close_to_tell": 3}}, "all methods": {"on_each_member's_sign": {"agree": 3, "disagree": 0}, "on_each_pair's_order": {"agree": 0, "disagree": 0, "too_close_to_tell": 3}}, "HSE06-D3(BJ) against r²SCAN+rVV10": {"on_each_member's_sign": {"agree": 3, "disagree": 0}, "on_each_pair's_order": {"agree": 0, "disagree": 0, "too_close_to_tell": 3}, "mean_difference": 0.0733, "mean_absolute_difference_as_percent_of_the_mean_size": 5.6, "mean_absolute_difference_in_changes_between_members_as_percent_of_their_mean_size": null}, "rev-vdW-DF2 against r²SCAN+rVV10": {"on_each_member's_sign": {"agree": 3, "disagree": 0}, "on_each_pair's_order": {"agree": 0, "disagree": 0, "too_close_to_tell": 3}, "mean_difference": -0.04, "mean_absolute_difference_as_percent_of_the_mean_size": 3.0, "mean_absolute_difference_in_changes_between_members_as_percent_of_their_mean_size": null}, "RPBE against r²SCAN+rVV10": {"on_each_member's_sign": {"agree": 3, "disagree": 0}, "on_each_pair's_order": {"agree": 0, "disagree": 0, "too_close_to_tell": 3}, "mean_difference": -0.0867, "mean_absolute_difference_as_percent_of_the_mean_size": 16.2, "mean_absolute_difference_in_changes_between_members_as_percent_of_their_mean_size": null}, "CCSD(T) on a cluster against r²SCAN+rVV10": {"on_each_member's_sign": {"agree": 2, "disagree": 0}, "on_each_pair's_order": {"agree": 0, "disagree": 0, "too_close_to_tell": 1}, "mean_difference": 0.24, "mean_absolute_difference_as_percent_of_the_mean_size": 18.3, "mean_absolute_difference_in_changes_between_members_as_percent_of_their_mean_size": null}, "ωB97M-V on a cluster against r²SCAN+rVV10": {"on_each_member's_sign": {"agree": 2, "disagree": 0}, "on_each_pair's_order": {"agree": 0, "disagree": 0, "too_close_to_tell": 1}, "mean_difference": 0.215, "mean_absolute_difference_as_percent_of_the_mean_size": 16.4, "mean_absolute_difference_in_changes_between_members_as_percent_of_their_mean_size": null}}}, {"quantity": "the saddle's energy from the gas, in eV", "methods_and_checks": [{"for": ["Cl"], "about": "Plane-wave PAW DFT on slabs in VASP 6.6.1, with no zero-point terms. A learned potential proposed the structures, r²SCAN+rVV10 converged them, and any other method is a single point on those. This sort of step missed our check against measurements. Against 4 measured apparent activation energies, of silanes with silica's OH and of water with Al–CH₃, with zero-point terms added, r²SCAN+rVV10 was off by 0.27 eV on average (31% of their mean size), and too low in 2. On the same structures the error was 0.26 eV (30%) in HSE06-D3(BJ), 0.28 eV (33%) in rev-vdW-DF2, 0.48 eV (56%) in RPBE. Of 5 differences over 0.3 eV between those cases, r²SCAN+rVV10 had the right sign in 3, and was off by 0.45 eV (55%) on average. One reference was measured in supercritical CO₂, and one is our slope through two measured rates. No barrier of a metal precursor, or on a nitride, was checked. As a rough test of energies, one molecule's ligand exchanges in r²SCAN+rVV10 released this share of a whole cycle's measured heat, which includes the film's condensation: 72% for Al₂O₃. These checks, and any counts of repeated searches, are from calculations in our DFT code, another code. On our DFT code's structures for 81 cases, VASP's barriers and energies differed from that code's by a mean 0.016 eV in r²SCAN+rVV10 (1.4% of their mean size), by 0.009 eV or less in HSE06-D3(BJ) and RPBE (under 1%), and by 0.031 eV in rev-vdW-DF2 (3%). In the 38 quickest of 64 cases that were repeated whole, r²SCAN+rVV10's values differed by a median 0.013 eV (1%). But three of those searches ended with another path or site, and had values up to fourfold, or 1.5 eV, apart. RPBE has no dispersion term, so can put a state that dispersion binds, as it does a large adsorbed molecule, far too high. The methods' agreement is therefore also counted without it."}, {"for": ["Et", "Me"], "about": "Plane-wave PAW DFT on slabs in VASP 6.6.1, with no zero-point terms. A learned potential proposed the structures, r²SCAN+rVV10 converged them, and any other method is a single point on those. This sort of step missed our check against measurements. Against 4 measured apparent activation energies, of silanes with silica's OH and of water with Al–CH₃, with zero-point terms added, r²SCAN+rVV10 was off by 0.27 eV on average (31% of their mean size), and too low in 2. On the same structures the error was 0.26 eV (30%) in HSE06-D3(BJ), 0.28 eV (33%) in rev-vdW-DF2, 0.48 eV (56%) in RPBE. Of 5 differences over 0.3 eV between those cases, r²SCAN+rVV10 had the right sign in 3, and was off by 0.45 eV (55%) on average. One reference was measured in supercritical CO₂, and one is our slope through two measured rates. No barrier of a metal precursor, or on a nitride, was checked. As a rough test of energies, one molecule's ligand exchanges in r²SCAN+rVV10 released this share of a whole cycle's measured heat, which includes the film's condensation: 72% for Al₂O₃. These checks, and any counts of repeated searches, are from calculations in our DFT code, another code. On our DFT code's structures for 81 cases, VASP's barriers and energies differed from that code's by a mean 0.016 eV in r²SCAN+rVV10 (1.4% of their mean size), by 0.009 eV or less in HSE06-D3(BJ) and RPBE (under 1%), and by 0.031 eV in rev-vdW-DF2 (3%). In the 38 quickest of 64 cases that were repeated whole, r²SCAN+rVV10's values differed by a median 0.013 eV (1%). But three of those searches ended with another path or site, and had values up to fourfold, or 1.5 eV, apart. RPBE has no dispersion term, so can put a state that dispersion binds, as it does a large adsorbed molecule, far too high. The methods' agreement is therefore also counted without it. A value “on a cluster” is a hybrid's on the slab, corrected to the named method on a cluster that is cut from it, and so isn't independent of that hybrid's."}], "members": [{"member": "Cl", "note": "Its own record lists a doubt.", "r²SCAN+rVV10": -0.04, "HSE06-D3(BJ)": 0.04, "rev-vdW-DF2": 0.01, "RPBE": 0.4}, {"member": "Et", "r²SCAN+rVV10": 0.19, "CCSD(T) on a cluster": 0.53, "HSE06-D3(BJ)": 0.34, "rev-vdW-DF2": 0.3, "RPBE": 0.65, "ωB97M-V on a cluster": 0.47}, {"member": "Me", "r²SCAN+rVV10": 0.21, "CCSD(T) on a cluster": 0.51, "HSE06-D3(BJ)": 0.32, "rev-vdW-DF2": 0.28, "RPBE": 0.61, "ωB97M-V on a cluster": 0.47}], "agreement": {"margin": 0.03, "all methods but RPBE and CCSD(T) on a cluster and ωB97M-V on a cluster": {"on_each_member's_sign": {"agree": 2, "disagree": 1}, "on_each_pair's_order": {"agree": 2, "disagree": 0, "too_close_to_tell": 1}}, "all methods": {"on_each_member's_sign": {"agree": 2, "disagree": 1}, "on_each_pair's_order": {"agree": 2, "disagree": 0, "too_close_to_tell": 1}}, "HSE06-D3(BJ) against r²SCAN+rVV10": {"on_each_member's_sign": {"agree": 2, "disagree": 1}, "on_each_pair's_order": {"agree": 2, "disagree": 0, "too_close_to_tell": 1}, "mean_difference": 0.113, "mean_absolute_difference_as_percent_of_the_mean_size": 77.3, "mean_absolute_difference_in_changes_between_members_as_percent_of_their_mean_size": 28.0}, "rev-vdW-DF2 against r²SCAN+rVV10": {"on_each_member's_sign": {"agree": 2, "disagree": 0, "too_close_to_tell": 1}, "on_each_pair's_order": {"agree": 2, "disagree": 0, "too_close_to_tell": 1}, "mean_difference": 0.0767, "mean_absolute_difference_as_percent_of_the_mean_size": 52.3, "mean_absolute_difference_in_changes_between_members_as_percent_of_their_mean_size": 24.0}, "RPBE against r²SCAN+rVV10": {"on_each_member's_sign": {"agree": 2, "disagree": 1}, "on_each_pair's_order": {"agree": 2, "disagree": 0, "too_close_to_tell": 1}, "mean_difference": 0.433, "mean_absolute_difference_as_percent_of_the_mean_size": 295.5, "mean_absolute_difference_in_changes_between_members_as_percent_of_their_mean_size": 24.0}, "CCSD(T) on a cluster against r²SCAN+rVV10": {"on_each_member's_sign": {"agree": 2, "disagree": 0}, "on_each_pair's_order": {"agree": 0, "disagree": 0, "too_close_to_tell": 1}, "mean_difference": 0.32, "mean_absolute_difference_as_percent_of_the_mean_size": 160.0, "mean_absolute_difference_in_changes_between_members_as_percent_of_their_mean_size": null}, "ωB97M-V on a cluster against r²SCAN+rVV10": {"on_each_member's_sign": {"agree": 2, "disagree": 0}, "on_each_pair's_order": {"agree": 0, "disagree": 0, "too_close_to_tell": 1}, "mean_difference": 0.27, "mean_absolute_difference_as_percent_of_the_mean_size": 135.0, "mean_absolute_difference_in_changes_between_members_as_percent_of_their_mean_size": null}}}, {"quantity": "the adsorption energy, in eV", "methods_and_checks": [{"for": ["Cl"], "about": "Plane-wave PAW DFT on slabs in VASP 6.6.1, with no zero-point terms. A learned potential proposed the structures, r²SCAN+rVV10 converged them, and any other method is a single point on those. This sort of step missed our check against measurements. Against 4 measured apparent activation energies, of silanes with silica's OH and of water with Al–CH₃, with zero-point terms added, r²SCAN+rVV10 was off by 0.27 eV on average (31% of their mean size), and too low in 2. On the same structures the error was 0.26 eV (30%) in HSE06-D3(BJ), 0.28 eV (33%) in rev-vdW-DF2, 0.48 eV (56%) in RPBE. Of 5 differences over 0.3 eV between those cases, r²SCAN+rVV10 had the right sign in 3, and was off by 0.45 eV (55%) on average. One reference was measured in supercritical CO₂, and one is our slope through two measured rates. No barrier of a metal precursor, or on a nitride, was checked. As a rough test of energies, one molecule's ligand exchanges in r²SCAN+rVV10 released this share of a whole cycle's measured heat, which includes the film's condensation: 72% for Al₂O₃. These checks, and any counts of repeated searches, are from calculations in our DFT code, another code. On our DFT code's structures for 81 cases, VASP's barriers and energies differed from that code's by a mean 0.016 eV in r²SCAN+rVV10 (1.4% of their mean size), by 0.009 eV or less in HSE06-D3(BJ) and RPBE (under 1%), and by 0.031 eV in rev-vdW-DF2 (3%). In the 38 quickest of 64 cases that were repeated whole, r²SCAN+rVV10's values differed by a median 0.013 eV (1%). But three of those searches ended with another path or site, and had values up to fourfold, or 1.5 eV, apart. RPBE has no dispersion term, so can put a state that dispersion binds, as it does a large adsorbed molecule, far too high. The methods' agreement is therefore also counted without it."}, {"for": ["Et", "Me"], "about": "Plane-wave PAW DFT on slabs in VASP 6.6.1, with no zero-point terms. A learned potential proposed the structures, r²SCAN+rVV10 converged them, and any other method is a single point on those. This sort of step missed our check against measurements. Against 4 measured apparent activation energies, of silanes with silica's OH and of water with Al–CH₃, with zero-point terms added, r²SCAN+rVV10 was off by 0.27 eV on average (31% of their mean size), and too low in 2. On the same structures the error was 0.26 eV (30%) in HSE06-D3(BJ), 0.28 eV (33%) in rev-vdW-DF2, 0.48 eV (56%) in RPBE. Of 5 differences over 0.3 eV between those cases, r²SCAN+rVV10 had the right sign in 3, and was off by 0.45 eV (55%) on average. One reference was measured in supercritical CO₂, and one is our slope through two measured rates. No barrier of a metal precursor, or on a nitride, was checked. As a rough test of energies, one molecule's ligand exchanges in r²SCAN+rVV10 released this share of a whole cycle's measured heat, which includes the film's condensation: 72% for Al₂O₃. These checks, and any counts of repeated searches, are from calculations in our DFT code, another code. On our DFT code's structures for 81 cases, VASP's barriers and energies differed from that code's by a mean 0.016 eV in r²SCAN+rVV10 (1.4% of their mean size), by 0.009 eV or less in HSE06-D3(BJ) and RPBE (under 1%), and by 0.031 eV in rev-vdW-DF2 (3%). In the 38 quickest of 64 cases that were repeated whole, r²SCAN+rVV10's values differed by a median 0.013 eV (1%). But three of those searches ended with another path or site, and had values up to fourfold, or 1.5 eV, apart. RPBE has no dispersion term, so can put a state that dispersion binds, as it does a large adsorbed molecule, far too high. The methods' agreement is therefore also counted without it. A value “on a cluster” is a hybrid's on the slab, corrected to the named method on a cluster that is cut from it, and so isn't independent of that hybrid's."}], "members": [{"member": "Cl", "note": "Its own record lists a doubt.", "r²SCAN+rVV10": -0.99, "HSE06-D3(BJ)": -0.93, "rev-vdW-DF2": -0.92, "RPBE": -0.49}, {"member": "Et", "note": "In its adsorbed state a bond of the surface's own has already changed.", "r²SCAN+rVV10": -1.11, "CCSD(T) on a cluster": -1.03, "HSE06-D3(BJ)": -1.08, "rev-vdW-DF2": -1.01, "RPBE": -0.81, "ωB97M-V on a cluster": -1.06}, {"member": "Me", "note": "In its adsorbed state a bond of the surface's own has already changed.", "r²SCAN+rVV10": -1.12, "CCSD(T) on a cluster": -1.03, "HSE06-D3(BJ)": -1.08, "rev-vdW-DF2": -1.0, "RPBE": -0.74, "ωB97M-V on a cluster": -1.05}], "agreement": {"margin": 0.03, "all methods but RPBE and CCSD(T) on a cluster and ωB97M-V on a cluster": {"on_each_member's_sign": {"agree": 3, "disagree": 0}, "on_each_pair's_order": {"agree": 2, "disagree": 0, "too_close_to_tell": 1}}, "all methods": {"on_each_member's_sign": {"agree": 3, "disagree": 0}, "on_each_pair's_order": {"agree": 2, "disagree": 0, "too_close_to_tell": 1}}, "HSE06-D3(BJ) against r²SCAN+rVV10": {"on_each_member's_sign": {"agree": 3, "disagree": 0}, "on_each_pair's_order": {"agree": 2, "disagree": 0, "too_close_to_tell": 1}, "mean_difference": 0.0433, "mean_absolute_difference_as_percent_of_the_mean_size": 4.0, "mean_absolute_difference_in_changes_between_members_as_percent_of_their_mean_size": 23.1}, "rev-vdW-DF2 against r²SCAN+rVV10": {"on_each_member's_sign": {"agree": 3, "disagree": 0}, "on_each_pair's_order": {"agree": 2, "disagree": 0, "too_close_to_tell": 1}, "mean_difference": 0.0967, "mean_absolute_difference_as_percent_of_the_mean_size": 9.0, "mean_absolute_difference_in_changes_between_members_as_percent_of_their_mean_size": 38.5}, "RPBE against r²SCAN+rVV10": {"on_each_member's_sign": {"agree": 3, "disagree": 0}, "on_each_pair's_order": {"agree": 2, "disagree": 0, "too_close_to_tell": 1}, "mean_difference": 0.393, "mean_absolute_difference_as_percent_of_the_mean_size": 36.6, "mean_absolute_difference_in_changes_between_members_as_percent_of_their_mean_size": 153.8}, "CCSD(T) on a cluster against r²SCAN+rVV10": {"on_each_member's_sign": {"agree": 2, "disagree": 0}, "on_each_pair's_order": {"agree": 0, "disagree": 0, "too_close_to_tell": 1}, "mean_difference": 0.085, "mean_absolute_difference_as_percent_of_the_mean_size": 7.6, "mean_absolute_difference_in_changes_between_members_as_percent_of_their_mean_size": null}, "ωB97M-V on a cluster against r²SCAN+rVV10": {"on_each_member's_sign": {"agree": 2, "disagree": 0}, "on_each_pair's_order": {"agree": 0, "disagree": 0, "too_close_to_tell": 1}, "mean_difference": 0.06, "mean_absolute_difference_as_percent_of_the_mean_size": 5.4, "mean_absolute_difference_in_changes_between_members_as_percent_of_their_mean_size": null}}}, {"quantity": "the reaction energy, in eV", "methods_and_checks": [{"for": ["Cl"], "about": "Plane-wave PAW DFT on slabs in VASP 6.6.1, with no zero-point terms. A learned potential proposed the structures, r²SCAN+rVV10 converged them, and any other method is a single point on those. This sort of step missed our check against measurements. Against 4 measured apparent activation energies, of silanes with silica's OH and of water with Al–CH₃, with zero-point terms added, r²SCAN+rVV10 was off by 0.27 eV on average (31% of their mean size), and too low in 2. On the same structures the error was 0.26 eV (30%) in HSE06-D3(BJ), 0.28 eV (33%) in rev-vdW-DF2, 0.48 eV (56%) in RPBE. Of 5 differences over 0.3 eV between those cases, r²SCAN+rVV10 had the right sign in 3, and was off by 0.45 eV (55%) on average. One reference was measured in supercritical CO₂, and one is our slope through two measured rates. No barrier of a metal precursor, or on a nitride, was checked. As a rough test of energies, one molecule's ligand exchanges in r²SCAN+rVV10 released this share of a whole cycle's measured heat, which includes the film's condensation: 72% for Al₂O₃. These checks, and any counts of repeated searches, are from calculations in our DFT code, another code. On our DFT code's structures for 81 cases, VASP's barriers and energies differed from that code's by a mean 0.016 eV in r²SCAN+rVV10 (1.4% of their mean size), by 0.009 eV or less in HSE06-D3(BJ) and RPBE (under 1%), and by 0.031 eV in rev-vdW-DF2 (3%). In the 38 quickest of 64 cases that were repeated whole, r²SCAN+rVV10's values differed by a median 0.013 eV (1%). But three of those searches ended with another path or site, and had values up to fourfold, or 1.5 eV, apart. RPBE has no dispersion term, so can put a state that dispersion binds, as it does a large adsorbed molecule, far too high. The methods' agreement is therefore also counted without it."}, {"for": ["Et", "Me"], "about": "Plane-wave PAW DFT on slabs in VASP 6.6.1, with no zero-point terms. A learned potential proposed the structures, r²SCAN+rVV10 converged them, and any other method is a single point on those. This sort of step missed our check against measurements. Against 4 measured apparent activation energies, of silanes with silica's OH and of water with Al–CH₃, with zero-point terms added, r²SCAN+rVV10 was off by 0.27 eV on average (31% of their mean size), and too low in 2. On the same structures the error was 0.26 eV (30%) in HSE06-D3(BJ), 0.28 eV (33%) in rev-vdW-DF2, 0.48 eV (56%) in RPBE. Of 5 differences over 0.3 eV between those cases, r²SCAN+rVV10 had the right sign in 3, and was off by 0.45 eV (55%) on average. One reference was measured in supercritical CO₂, and one is our slope through two measured rates. No barrier of a metal precursor, or on a nitride, was checked. As a rough test of energies, one molecule's ligand exchanges in r²SCAN+rVV10 released this share of a whole cycle's measured heat, which includes the film's condensation: 72% for Al₂O₃. These checks, and any counts of repeated searches, are from calculations in our DFT code, another code. On our DFT code's structures for 81 cases, VASP's barriers and energies differed from that code's by a mean 0.016 eV in r²SCAN+rVV10 (1.4% of their mean size), by 0.009 eV or less in HSE06-D3(BJ) and RPBE (under 1%), and by 0.031 eV in rev-vdW-DF2 (3%). In the 38 quickest of 64 cases that were repeated whole, r²SCAN+rVV10's values differed by a median 0.013 eV (1%). But three of those searches ended with another path or site, and had values up to fourfold, or 1.5 eV, apart. RPBE has no dispersion term, so can put a state that dispersion binds, as it does a large adsorbed molecule, far too high. The methods' agreement is therefore also counted without it. A value “on a cluster” is a hybrid's on the slab, corrected to the named method on a cluster that is cut from it, and so isn't independent of that hybrid's."}], "members": [{"member": "Cl", "note": "Its own record lists a doubt.", "r²SCAN+rVV10": 0.34, "HSE06-D3(BJ)": 0.42, "rev-vdW-DF2": 0.32, "RPBE": 0.36}, {"member": "Et", "r²SCAN+rVV10": -1.58, "CCSD(T) on a cluster": -1.56, "HSE06-D3(BJ)": -1.45, "rev-vdW-DF2": -1.43, "RPBE": -1.58, "ωB97M-V on a cluster": -1.53}, {"member": "Me", "r²SCAN+rVV10": -1.52, "HSE06-D3(BJ)": -1.39, "rev-vdW-DF2": -1.4, "RPBE": -1.4}], "agreement": {"margin": 0.03, "all methods but RPBE and CCSD(T) on a cluster and ωB97M-V on a cluster": {"on_each_member's_sign": {"agree": 3, "disagree": 0}, "on_each_pair's_order": {"agree": 2, "disagree": 0, "too_close_to_tell": 1}}, "all methods": {"on_each_member's_sign": {"agree": 3, "disagree": 0}, "on_each_pair's_order": {"agree": 2, "disagree": 0, "too_close_to_tell": 1}}, "HSE06-D3(BJ) against r²SCAN+rVV10": {"on_each_member's_sign": {"agree": 3, "disagree": 0}, "on_each_pair's_order": {"agree": 3, "disagree": 0}, "mean_difference": 0.113, "mean_absolute_difference_as_percent_of_the_mean_size": 9.9, "mean_absolute_difference_in_changes_between_members_as_percent_of_their_mean_size": 2.6}, "rev-vdW-DF2 against r²SCAN+rVV10": {"on_each_member's_sign": {"agree": 3, "disagree": 0}, "on_each_pair's_order": {"agree": 2, "disagree": 0, "too_close_to_tell": 1}, "mean_difference": 0.0833, "mean_absolute_difference_as_percent_of_the_mean_size": 8.4, "mean_absolute_difference_in_changes_between_members_as_percent_of_their_mean_size": 8.9}, "RPBE against r²SCAN+rVV10": {"on_each_member's_sign": {"agree": 3, "disagree": 0}, "on_each_pair's_order": {"agree": 3, "disagree": 0}, "mean_difference": 0.0467, "mean_absolute_difference_as_percent_of_the_mean_size": 4.1, "mean_absolute_difference_in_changes_between_members_as_percent_of_their_mean_size": 6.3}}}]}